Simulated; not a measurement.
{"formula": "CsAuBr4", "space_group": "C2/c", "property": "electric field gradients and quadrupole couplings", "method": {"name": "r²SCAN+rVV10", "program": "dft", "known_error": "These runs use's own PAW data, which differ from the ground state's."}, "notes": ["The gradients are for atoms at rest. Vzz is the tensor's principal value of largest size. A coupling is the size of eQVzz/h, for the isotope's tabulated quadrupole moment Q (Stone, IAEA, INDC(NDS)-0833, 2021). A site's number counts its element's sites in the structure's order.", "Spin–orbit coupling is left out, which can move the gradients at and beside Au. In our tests it moved some heavy elements' by next to nothing, and Bi's in Bi₂Se₃ by over half.", "The remaining notes are on the crystal's structure and ground state.", "In our tests on compounds of Rh, Ir, Pd, Pt or Au with oxygen or a halogen, the gap in r²SCAN+rVV10 was typically 30 to 50% narrower than HSE06's, which may itself be too wide."], "values": {"sites": {"Cs": {"Vzz_1e21_V_per_m2": 2.98, "asymmetry": 0.37, "isotope": "133Cs", "quadrupole_coupling_size_MHz": 0.247, "highest_NQR_line_MHz": 0.052}, "Au": {"Vzz_1e21_V_per_m2": 4.47, "asymmetry": 0.56, "Vzz_axis": "at 89° to its shortest bond (to Br)", "isotope": "197Au", "quadrupole_coupling_size_MHz": 59.2, "highest_NQR_line_MHz": 31.1}, "Br1": {"Vzz_1e21_V_per_m2": 58.8, "asymmetry": 0.12, "isotope": "79Br", "quadrupole_coupling_size_MHz": 439, "highest_NQR_line_MHz": 220}, "Br2": {"Vzz_1e21_V_per_m2": 59.8, "asymmetry": 0.09, "isotope": "79Br", "quadrupole_coupling_size_MHz": 446, "highest_NQR_line_MHz": 223}}}, "structure": {"cell": {"a": 13.083, "b": 6.317, "c": 10.392, "beta": 101.01}, "sites": [["Cs", "4e", 0, 0.2354, 0.25], ["Au", "4c", 0.25, 0.25, 0], ["Br", "8f", 0.0617, 0.262, 0.9243], ["Br", "8f", 0.2283, 0.044, 0.6478]], "relaxed_in": "r²SCAN+rVV10", "starting_structure": "a calculated one, made by putting other elements into a structure from the Materials Project or the Crystallography Open Database and relaxing it with the learned potential PET-OMat"}, "ground_state": {"method": "r²SCAN+rVV10", "program": "dft", "energy_above_hull_meV_per_atom": 0, "magnetic_order": "none"}, "notes_on_the_results": {"notes": ["By Löwdin's projections in the DFT code, Au's d orbitals hold 9.36 electrons, and dxy + dx²−y² − (dxz + dyz)/2 − dz² is −0.50, with z along the axis of Vzz. These counts move charge from anions to cations, so they compare only between sites with like neighbours, and to about 0.03 electron. A positive imbalance makes Vzz more positive, but uneven p orbitals, which aren't counted, often outweigh it.", "The gradient at Au is less sure than the known error says. Those of linear gold(I) were 11 to 38% too small, and those of square-planar gold(III) up to 1.9 mm/s off, most of all where the measured one is near zero."]}, "run_times": {"this_property": ["r²SCAN+rVV10 single point with electric field gradients (12 atoms, 100 k-points): 47 s on 4 vCPUs (Intel Xeon).", "r²SCAN+rVV10 single point (12 atoms, 100 k-points): 16 s on 16 vCPUs (Intel Xeon).", "Together these used 7.4 vCPU-minutes."]}}